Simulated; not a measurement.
{"formula": "Sr2YAg", "space_group": "P4mm", "property": "electric field gradients and quadrupole couplings", "method": {"name": "r²SCAN", "program": "dft", "known_error": "In our tests on 74 crystals, none a known magnet or with a U, 83 quadrupole couplings lay typically 10% from the measured ones, but small ones can be far off, and in four salts with nearly degenerate d orbitals Fe's Mössbauer splittings were mostly 1.6 to 3 times too large."}, "notes": ["The gradients are for atoms at rest. Vzz is the tensor's principal value of largest size. A coupling is the size of eQVzz/h, for the isotope's tabulated quadrupole moment Q (Stone, IAEA, INDC(NDS)-0833, 2021). A site's number counts its element's sites in the structure's order.", "The gradients are those of the magnetic state, whose order, uneven filling of the orbitals or slight distortion can give a site a gradient or an asymmetry that the structure's symmetry forbids. Where it makes a site's atoms differ, the largest is given. An NQR line leaves out the hyperfine field of that order, which would split it."], "caution": "Some of these results are doubtful; see the notes after them.", "values": {"sites": {"Sr1": {"Vzz_1e21_V_per_m2": -3.57, "asymmetry": 0.0, "Vzz_axis": "along c (towards a neighbouring Y)", "isotope": "87Sr", "quadrupole_coupling_size_MHz": 26.3, "highest_NQR_line_MHz": 4.39}, "Sr2": {"Vzz_1e21_V_per_m2": -4.85, "asymmetry": 0.0, "Vzz_axis": "along c", "isotope": "87Sr", "quadrupole_coupling_size_MHz": 35.8, "highest_NQR_line_MHz": 5.97}, "Y": {"Vzz_1e21_V_per_m2": 3.29, "asymmetry": 0.0}, "Ag": {"Vzz_1e21_V_per_m2": -1.84, "asymmetry": 0.0}}}, "structure": {"cell": {"a": 3.829, "c": 10.191}, "sites": [["Sr", "1a", 0, 0, 0], ["Sr", "1b", 0.5, 0.5, 0.3494], ["Y", "1a", 0, 0, 0.6463], ["Ag", "1b", 0.5, 0.5, 0.7847]], "relaxed_in": "r²SCAN", "starting_structure": "a calculated one from the Alexandria database"}, "ground_state": {"method": "r²SCAN", "program": "dft", "energy_above_hull_meV_per_atom": null, "magnetic_order": "antiferromagnetic"}, "notes_on_the_results": {"notes": ["At Y and Ag, a coarser mesh of k-points may change the gradient by up to a quarter, or by 0.04 × 10²¹ V/m² where it is small.", "The remaining notes are on the crystal's structure and ground state.", "Each spin is spread over several atoms or lies between them. The spin density's absolute value adds up to 1.14 μB per formula unit, and the moments within atomic spheres, without their signs, to 0.18. The state that counts as parallel spins has a net moment of 0.62 μB per formula unit, though part of that state's own spin density is opposed, so that its absolute value adds up to 1.29. DFT often gives a metal weak moments that the real one lacks, so this one's may not be real."]}, "run_times": {"this_property": ["r²SCAN single point with electric field gradients, 2 runs (8 atoms, spin-polarised): 12 min (676 k-points) and 25 min (1,350 k-points) on 4 vCPUs (Intel Xeon).", "r²SCAN single point with electric field gradients, 2 runs (8 atoms, spin-polarised): 3.3 min (676 k-points) and 7.5 min (1,350 k-points) on 16 vCPUs (Intel Xeon).", "Together these used 5.3 vCPU-hours."]}}